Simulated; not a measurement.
{"material": "amorphous Lu₂Zn₂O₅ on Si", "family": "amorphous insulators on silicon, germanium and other cubic channels", "design": {"channel": "Si", "host": "Lu", "guest": "Zn", "share": 0.5, "nitrogen": 0}, "what": "one periodic stack of amorphous Lu₂Zn₂O₅ and Si(001), with two interfaces", "formula": "Lu28Zn28O86Si88", "method": "A stack is periodic, with two abrupt interfaces on Si(001), and has no native oxide, interlayer, hydrogen or fixed charge. The insulator has just enough extra anions to take the electrons of the faces' cut bonds. The insulator was melted and quenched between the faces by the learned potential PET-MAD, with every mass set to 25 u, under restraints that keep the channel whole, its back bonds free of anions, the anions apart and the film unpolarised. Then r²SCAN relaxed it for up to about eight steps at one k-point, with the channel's inner planes held, and lined up the two sides by the potentials at their atoms. The insulator's edges are medians over 6 cells of the glass alone, which PET-MAD quenched and r²SCAN relaxed. They are from PBE0 with 1/ε∞ of exact exchange, in one snapshot of PET-MAD's zero-point and 300 K vibrations. The channel's edges are HSE06's at r²SCAN's lattice, with the valence edge raised as spin–orbit coupling raises r²SCAN's. The code is our DFT code, but for the channel's lattice and spin–orbit shift and the glass's ε∞, which are VASP's.", "check_against_measurements": {"summary": "This method failed its check, against internal photoemission from one group on 12 channels and photoemission from seven groups on silicon. Between channels, a change in the insulator's conduction edge over the channel's valence edge was 0.68 eV off (root mean square), where 0.5 was allowed and predicting no change gives 0.70. A change of insulator was 0.69 eV off for electrons, against 0.64, and 0.87 for holes, against 0.92. Without silica, both were about twice as far off as predicting no change. Against internal photoemission, the conduction edges of insulators other than silica lay 0.5 eV too low on silicon, on average, and 0.5 eV too high on germanium. Barriers for holes were 0.7 eV too high on average, and Al₂O₃'s and HfO₂'s on silicon 0.9 to 2.3 eV too high. Nine of the alloy channels weren't compared, SiGe among them. The channel's gap, which the barrier for electrons subtracts, is unchecked, as are the density, the permittivity and the bonds.", "properties": {}}, "caveats": ["The potential feels no long-range field, and it sets where the ions near the interface end up, and so the interface's dipole. Melting eight pairs again in r²SCAN moved their mean barriers by up to 0.7 eV, and the standard errors leave that out.", "A stack has a gap if r²SCAN gives it over 0.3 eV at its one k-point. The others are averaged in, and the mean is unsound if they are the majority.", "By our own rule, a cell is partly crystallised if its cations' strongest Bragg peak is over half a perfect crystal's. Glassy ones have 0.15 to 0.4 of it, and some lie between.", "The hybrid's gaps of these glasses can miss those of real films by about 2 eV either way. Silica's is 9.9 eV against a measured 8.9 (Afanas'ev and Stesmans, 2000)."], "against_photoemission": "This very pair wasn't compared. In the check's LaLuO₃ on Si, the insulator's conduction edge over the channel's valence edge is 0.12 eV below one group's measured value, and the barrier for holes is 0.21 eV above what follows from that group's gap of the insulator. In the check's Lu₂O₃ on Si, the insulator's conduction edge over the channel's valence edge is 0.32 eV below one group's measured value, and the barrier for holes is 0.57 eV above what follows from that group's gap of the insulator. This design may miss by another amount.", "this_stack": {"electron_barrier_ev": 0.533, "hole_barrier_ev": 2.752, "r2scan_gap_at_one_k_point_ev": 1.217}, "mean_of_all_stacks": {"electron_barrier_ev": 0.753, "hole_barrier_ev": 2.529, "percent_with_a_gap": 60.0}, "partly_crystallised": false, "strongest_bragg_peak_of_the_cations": 0.182, "mean_atom_of_the_channel_faces": {"bonds_to_insulator_anions": 2.0, "bonds_to_insulator_cations": 0.0, "bonds_along_the_face": 0.0, "share_with_under_four_bonds": 0.0}, "largest_force_left_ev_angstrom": 0.104, "quench_ps": 14.4, "structure_from_learned_potential": {"lattice_angstrom": [[10.88, 0.0, 0.0], [0.0, 10.88, 0.0], [0.0, 0.0, 31.791]], "sites_fractional": [["Si", 0.0359, 0.0165, 0.4307], ["Si", 0.2259, 0.2429, 0.4284], ["Si", 0.9786, 0.4771, 0.4258], ["Si", 0.278, 0.7777, 0.4266], ["Si", 0.4842, 0.9915, 0.4252], ["Si", 0.7627, 0.2743, 0.4347], ["Si", 0.5321, 0.5251, 0.4294], ["Si", 0.7345, 0.7391, 0.4229], ["Si", 0.1209, 0.3748, 0.3831], ["Si", 0.374, 0.1363, 0.3864], ["Si", 0.1326, 0.8793, 0.3842], ["Si", 0.3789, 0.6239, 0.3878], ["Si", 0.6299, 0.3774, 0.3865], ["Si", 0.872, 0.1205, 0.3929], ["Si", 0.6234, 0.8802, 0.3831], ["Si", 0.8767, 0.6252, 0.3837], ["Si", 0.9934, 0.2445, 0.3438], ["Si", 0.2549, 0.006, 0.3419], ["Si", 0.0036, 0.7524, 0.3428], ["Si", 0.2511, 0.5021, 0.3435], ["Si", 0.5027, 0.2544, 0.3434], ["Si", 0.7536, 0.0043, 0.3438], ["Si", 0.499, 0.749, 0.3422], ["Si", 0.7512, 0.5, 0.3416], ["Si", 0.125, 0.125, 0.2994], ["Si", 0.375, 0.375, 0.2994], ["Si", 0.125, 0.625, 0.2994], ["Si", 0.375, 0.875, 0.2994], ["Si", 0.625, 0.125, 0.2994], ["Si", 0.875, 0.375, 0.2994], ["Si", 0.625, 0.625, 0.2994], ["Si", 0.875, 0.875, 0.2994], ["Si", 0.0, 0.0, 0.2567], ["Si", 0.25, 0.25, 0.2567], ["Si", 0.0, 0.5, 0.2567], ["Si", 0.25, 0.75, 0.2567], ["Si", 0.5, 0.0, 0.2567], ["Si", 0.75, 0.25, 0.2567], ["Si", 0.5, 0.5, 0.2567], ["Si", 0.75, 0.75, 0.2567], ["Si", 0.125, 0.375, 0.2139], ["Si", 0.375, 0.125, 0.2139], ["Si", 0.125, 0.875, 0.2139], ["Si", 0.375, 0.625, 0.2139], ["Si", 0.625, 0.375, 0.2139], ["Si", 0.875, 0.125, 0.2139], ["Si", 0.625, 0.875, 0.2139], ["Si", 0.875, 0.625, 0.2139], ["Si", 0.0, 0.25, 0.1711], ["Si", 0.25, 0.0, 0.1711], ["Si", 0.0, 0.75, 0.1711], ["Si", 0.25, 0.5, 0.1711], ["Si", 0.5, 0.25, 0.1711], ["Si", 0.75, 0.0, 0.1711], ["Si", 0.5, 0.75, 0.1711], ["Si", 0.75, 0.5, 0.1711], ["Si", 0.125, 0.125, 0.1283], ["Si", 0.375, 0.375, 0.1283], ["Si", 0.125, 0.625, 0.1283], ["Si", 0.375, 0.875, 0.1283], ["Si", 0.625, 0.125, 0.1283], ["Si", 0.875, 0.375, 0.1283], ["Si", 0.625, 0.625, 0.1283], ["Si", 0.875, 0.875, 0.1283], ["Si", 0.9984, 0.0014, 0.0835], ["Si", 0.2485, 0.251, 0.0838], ["Si", 0.9972, 0.5017, 0.086], ["Si", 0.2474, 0.7528, 0.086], ["Si", 0.5019, 0.9984, 0.0837], ["Si", 0.7487, 0.25, 0.0866], ["Si", 0.5008, 0.4976, 0.0851], ["Si", 0.75, 0.7497, 0.0832], ["Si", 0.1213, 0.3807, 0.0423], ["Si", 0.3768, 0.1275, 0.041], ["Si", 0.1219, 0.8722, 0.0408], ["Si", 0.3723, 0.6238, 0.0448], ["Si", 0.6247, 0.3694, 0.0427], ["Si", 0.8737, 0.1345, 0.0415], ["Si", 0.626, 0.8706, 0.0377], ["Si", 0.8717, 0.6189, 0.0409], ["Si", 0.9751, 0.2867, 0.9984], ["Si", 0.2699, 0.9819, 0.0007], ["Si", 0.0196, 0.7188, 0.9988], ["Si", 0.2337, 0.5203, 0.0008], ["Si", 0.5205, 0.2317, 0.9966], ["Si", 0.7305, 0.0276, 0.9989], ["Si", 0.4737, 0.755, 0.998], ["Si", 0.7558, 0.479, 0.998], ["O", 0.7748, 0.8974, 0.7726], ["Zn", 0.4214, 0.596, 0.785], ["O", 0.4722, 0.4257, 0.7905], ["Zn", 0.9087, 0.2707, 0.7993], ["Lu", 0.5006, 0.4874, 0.9257], ["O", 0.183, 0.9716, 0.6252], ["O", 0.566, 0.5573, 0.6532], ["Lu", 0.8562, 0.5629, 0.5782], ["O", 0.6232, 0.8756, 0.7058], ["O", 0.1816, 0.2372, 0.5592], ["O", 0.9546, 0.7664, 0.9569], ["O", 0.9716, 0.6987, 0.8427], ["Lu", 0.0511, 0.8279, 0.5986], ["O", 0.0961, 0.4554, 0.8895], ["O", 0.4993, 0.9264, 0.7752], ["Lu", 0.0878, 0.1375, 0.6066], ["Lu", 0.648, 0.7483, 0.6506], ["Zn", 0.8007, 0.0024, 0.5919], ["Zn", 0.9324, 0.1007, 0.9377], ["O", 0.1997, 0.7837, 0.8959], ["O", 0.0282, 0.5283, 0.4711], ["Lu", 0.8127, 0.3031, 0.607], ["Lu", 0.4284, 0.8861, 0.7104], ["O", 0.7238, 0.9544, 0.5325], ["O", 0.6271, 0.6403, 0.4365], ["O", 0.1693, 0.528, 0.686], ["Zn", 0.6978, 0.2634, 0.8863], ["O", 0.5107, 0.4745, 0.4772], ["Zn", 0.7065, 0.4682, 0.6738], ["Lu", 0.6464, 0.0632, 0.7677], ["Zn", 0.797, 0.5874, 0.7423], ["Lu", 0.3825, 0.5866, 0.6791], ["O", 0.2547, 0.991, 0.824], ["Zn", 0.3321, 0.6704, 0.5221], ["O", 0.7458, 0.9357, 0.6431], ["O", 0.6849, 0.4285, 0.574], ["O", 0.6063, 0.8207, 0.8523], ["Zn", 0.3451, 0.8164, 0.9272], ["O", 0.0124, 0.0186, 0.7228], ["O", 0.3782, 0.8876, 0.4414], ["O", 0.6904, 0.6337, 0.7891], ["Lu", 0.4159, 0.8729, 0.8322], ["Zn", 0.1312, 0.9343, 0.6868], ["Zn", 0.2459, 0.3806, 0.649], ["Lu", 0.2068, 0.609, 0.8604], ["Zn", 0.9138, 0.0642, 0.8551], ["Lu", 0.9879, 0.6134, 0.6752], ["O", 0.9733, 0.5606, 0.7451], ["O", 0.9722, 0.9968, 0.5722], ["O", 0.1739, 0.4835, 0.8023], ["O", 0.3709, 0.8679, 0.9887], ["Lu", 0.6761, 0.7573, 0.528], ["O", 0.3419, 0.6993, 0.8225], ["Lu", 0.8416, 0.9098, 0.7057], ["Lu", 0.5178, 0.3944, 0.6105], ["O", 0.0213, 0.9451, 0.4755], ["Lu", 0.2245, 0.0406, 0.8887], ["O", 0.1294, 0.1317, 0.4403], ["O", 0.8591, 0.4822, 0.6429], ["O", 0.2968, 0.2267, 0.8803], ["O", 0.7297, 0.717, 0.5898], ["O", 0.6922, 0.1484, 0.5889], ["O", 0.2299, 0.7309, 0.4723], ["O", 0.4874, 0.2869, 0.9495], ["Zn", 0.4349, 0.9215, 0.5077], ["Lu", 0.3445, 0.1758, 0.6922], ["Zn", 0.9867, 0.5536, 0.8076], ["O", 0.2394, 0.2489, 0.7653], ["O", 0.6116, 0.4087, 0.8743], ["O", 0.9228, 0.1729, 0.6387], ["O", 0.721, 0.2368, 0.793], ["O", 0.9621, 0.301, 0.7373], ["Zn", 0.7816, 0.2723, 0.7304], ["O", 0.421, 0.7725, 0.65], ["Lu", 0.3122, 0.3495, 0.8231], ["O", 0.963, 0.7613, 0.5348], ["O", 0.4287, 0.0308, 0.5556], ["Zn", 0.9585, 0.3603, 0.8849], ["Zn", 0.9101, 0.652, 0.4888], ["O", 0.531, 0.0366, 0.4712], ["Lu", 0.6307, 0.1025, 0.6605], ["O", 0.7904, 0.9955, 0.953], ["O", 0.3081, 0.4624, 0.9611], ["O", 0.0369, 0.23, 0.9566], ["Zn", 0.2026, 0.5852, 0.5893], ["Zn", 0.379, 0.3929, 0.5076], ["Lu", 0.1056, 0.3814, 0.5218], ["O", 0.4467, 0.6881, 0.734], ["O", 0.4216, 0.9585, 0.897], ["O", 0.7669, 0.5807, 0.5146], ["O", 0.2525, 0.3167, 0.4718], ["O", 0.8632, 0.2155, 0.89], ["O", 0.8774, 0.3719, 0.4394], ["Lu", 0.13, 0.4108, 0.7401], ["Zn", 0.516, 0.3489, 0.7348], ["O", 0.4785, 0.7022, 0.9489], ["Zn", 0.3503, 0.1934, 0.5716], ["O", 0.015, 0.8126, 0.6669], ["O", 0.7612, 0.1017, 0.7131], ["O", 0.374, 0.391, 0.7007], ["O", 0.6549, 0.3028, 0.6523], ["Lu", 0.1535, 0.0727, 0.7746], ["O", 0.7971, 0.7873, 0.4662], ["O", 0.6148, 0.1176, 0.984], ["O", 0.2517, 0.5137, 0.5321], ["O", 0.3356, 0.5053, 0.6162], ["O", 0.3874, 0.2484, 0.6281], ["O", 0.8751, 0.4257, 0.8277], ["O", 0.2255, 0.7871, 0.5629], ["O", 0.0368, 0.0092, 0.8982], ["O", 0.8269, 0.9175, 0.8712], ["O", 0.1316, 0.6227, 0.9848], ["O", 0.4806, 0.2942, 0.5439], ["Lu", 0.6449, 0.9457, 0.9008], ["O", 0.2664, 0.9992, 0.7193], ["O", 0.1575, 0.2341, 0.667], ["O", 0.3502, 0.4811, 0.8756], ["Zn", 0.1166, 0.8108, 0.5087], ["O", 0.235, 0.0321, 0.9554], ["O", 0.8665, 0.3836, 0.982], ["O", 0.4468, 0.0204, 0.6566], ["O", 0.0083, 0.1369, 0.8134], ["Lu", 0.6058, 0.1329, 0.5291], ["Zn", 0.2315, 0.3712, 0.9154], ["Zn", 0.4545, 0.1672, 0.9035], ["O", 0.7031, 0.2606, 0.4821], ["O", 0.6036, 0.1183, 0.8771], ["Lu", 0.002, 0.818, 0.8976], ["Lu", 0.6728, 0.4322, 0.8112], ["Zn", 0.6676, 0.429, 0.5132], ["Zn", 0.9941, 0.1772, 0.6945], ["Zn", 0.8926, 0.9344, 0.5166], ["O", 0.6678, 0.5193, 0.9602], ["O", 0.0399, 0.6269, 0.606], ["O", 0.4806, 0.7611, 0.5251], ["O", 0.7986, 0.6983, 0.6933], ["Lu", 0.7844, 0.7824, 0.8255], ["O", 0.5243, 0.1688, 0.7241], ["Lu", 0.3611, 0.9117, 0.607], ["O", 0.9478, 0.387, 0.5599], ["O", 0.6918, 0.4275, 0.7342], ["Zn", 0.6099, 0.7755, 0.7585]]}, "structure_after_r2scan": {"lattice_angstrom": [[10.88, 0.0, 0.0], [0.0, 10.88, 0.0], [0.0, 0.0, 31.791]], "sites_fractional": [["Si", 0.035, 0.017, 0.4299], ["Si", 0.2239, 0.2404, 0.4276], ["Si", 0.9782, 0.4752, 0.4258], ["Si", 0.2776, 0.7775, 0.4259], ["Si", 0.4843, 0.9904, 0.424], ["Si", 0.7643, 0.2744, 0.4341], ["Si", 0.5316, 0.5292, 0.4298], ["Si", 0.7327, 0.74, 0.4228], ["Si", 0.1204, 0.3745, 0.383], ["Si", 0.3737, 0.1359, 0.3862], ["Si", 0.1317, 0.8792, 0.3841], ["Si", 0.3777, 0.6235, 0.3877], ["Si", 0.6297, 0.3794, 0.3874], ["Si", 0.8715, 0.1203, 0.3927], ["Si", 0.6237, 0.8803, 0.3825], ["Si", 0.8753, 0.6246, 0.3843], ["Si", 0.9932, 0.2441, 0.3435], ["Si", 0.2547, 0.0054, 0.3416], ["Si", 0.0027, 0.7515, 0.3427], ["Si", 0.2506, 0.5015, 0.3431], ["Si", 0.5033, 0.2551, 0.3434], ["Si", 0.7538, 0.0045, 0.3431], ["Si", 0.4988, 0.7484, 0.342], ["Si", 0.7508, 0.4995, 0.3416], ["Si", 0.125, 0.125, 0.2994], ["Si", 0.375, 0.375, 0.2994], ["Si", 0.125, 0.625, 0.2994], ["Si", 0.375, 0.875, 0.2994], ["Si", 0.625, 0.125, 0.2994], ["Si", 0.875, 0.375, 0.2994], ["Si", 0.625, 0.625, 0.2994], ["Si", 0.875, 0.875, 0.2994], ["Si", 0.0, 0.0, 0.2567], ["Si", 0.25, 0.25, 0.2567], ["Si", 0.0, 0.5, 0.2567], ["Si", 0.25, 0.75, 0.2567], ["Si", 0.5, 0.0, 0.2567], ["Si", 0.75, 0.25, 0.2567], ["Si", 0.5, 0.5, 0.2567], ["Si", 0.75, 0.75, 0.2567], ["Si", 0.125, 0.375, 0.2139], ["Si", 0.375, 0.125, 0.2139], ["Si", 0.125, 0.875, 0.2139], ["Si", 0.375, 0.625, 0.2139], ["Si", 0.625, 0.375, 0.2139], ["Si", 0.875, 0.125, 0.2139], ["Si", 0.625, 0.875, 0.2139], ["Si", 0.875, 0.625, 0.2139], ["Si", 0.0, 0.25, 0.1711], ["Si", 0.25, 0.0, 0.1711], ["Si", 0.0, 0.75, 0.1711], ["Si", 0.25, 0.5, 0.1711], ["Si", 0.5, 0.25, 0.1711], ["Si", 0.75, 0.0, 0.1711], ["Si", 0.5, 0.75, 0.1711], ["Si", 0.75, 0.5, 0.1711], ["Si", 0.125, 0.125, 0.1283], ["Si", 0.375, 0.375, 0.1283], ["Si", 0.125, 0.625, 0.1283], ["Si", 0.375, 0.875, 0.1283], ["Si", 0.625, 0.125, 0.1283], ["Si", 0.875, 0.375, 0.1283], ["Si", 0.625, 0.625, 0.1283], ["Si", 0.875, 0.875, 0.1283], ["Si", 0.9996, 0.9997, 0.0842], ["Si", 0.2494, 0.2499, 0.0844], ["Si", 0.998, 0.501, 0.086], ["Si", 0.2482, 0.7521, 0.0862], ["Si", 0.5026, 0.9977, 0.0836], ["Si", 0.7495, 0.2487, 0.0869], ["Si", 0.5015, 0.4972, 0.086], ["Si", 0.751, 0.7491, 0.0834], ["Si", 0.1227, 0.378, 0.043], ["Si", 0.3762, 0.1263, 0.0412], ["Si", 0.1225, 0.8717, 0.0411], ["Si", 0.3736, 0.6217, 0.0456], ["Si", 0.6255, 0.3708, 0.0439], ["Si", 0.875, 0.131, 0.0426], ["Si", 0.6273, 0.8701, 0.0376], ["Si", 0.8723, 0.619, 0.0409], ["Si", 0.9759, 0.2816, 0.0002], ["Si", 0.2712, 0.9789, 0.0011], ["Si", 0.0216, 0.7189, 0.9996], ["Si", 0.2345, 0.5189, 0.002], ["Si", 0.5215, 0.2332, 0.9989], ["Si", 0.7322, 0.0274, 0.9995], ["Si", 0.4742, 0.7527, 0.9989], ["Si", 0.7582, 0.4764, 0.9989], ["O", 0.7719, 0.8897, 0.7699], ["Zn", 0.4217, 0.5906, 0.7822], ["O", 0.4703, 0.4196, 0.7892], ["Zn", 0.903, 0.2635, 0.7944], ["Lu", 0.5032, 0.4872, 0.9264], ["O", 0.1815, 0.9666, 0.6233], ["O", 0.5614, 0.5522, 0.651], ["Lu", 0.8557, 0.5601, 0.576], ["O", 0.6206, 0.8757, 0.7032], ["O", 0.1808, 0.2358, 0.5582], ["O", 0.9598, 0.7676, 0.9571], ["O", 0.974, 0.6946, 0.8413], ["Lu", 0.0483, 0.8238, 0.5964], ["O", 0.0986, 0.4492, 0.8863], ["O", 0.4979, 0.9223, 0.7732], ["Lu", 0.0861, 0.1328, 0.604], ["Lu", 0.6434, 0.7432, 0.6482], ["Zn", 0.7987, 0.9965, 0.5889], ["Zn", 0.934, 0.0981, 0.9363], ["O", 0.2003, 0.7767, 0.8955], ["O", 0.0307, 0.5271, 0.471], ["Lu", 0.8123, 0.2991, 0.6048], ["Lu", 0.4256, 0.8813, 0.708], ["O", 0.7198, 0.9483, 0.5317], ["O", 0.6224, 0.6473, 0.4393], ["O", 0.1667, 0.524, 0.6833], ["Zn", 0.7037, 0.2618, 0.8852], ["O", 0.5099, 0.4778, 0.4778], ["Zn", 0.7028, 0.466, 0.6716], ["Lu", 0.6448, 0.0581, 0.7634], ["Zn", 0.7958, 0.5809, 0.7405], ["Lu", 0.3779, 0.5813, 0.6768], ["O", 0.2543, 0.9881, 0.8235], ["Zn", 0.3305, 0.666, 0.521], ["O", 0.7453, 0.9294, 0.6405], ["O", 0.6844, 0.4245, 0.5722], ["O", 0.6081, 0.8197, 0.8505], ["Zn", 0.3469, 0.8099, 0.9268], ["O", 0.0112, 0.0127, 0.7214], ["O", 0.3796, 0.8858, 0.4415], ["O", 0.6905, 0.6285, 0.7879], ["Lu", 0.4163, 0.8685, 0.8304], ["Zn", 0.1292, 0.9323, 0.6843], ["Zn", 0.243, 0.3747, 0.6456], ["Lu", 0.206, 0.6074, 0.8581], ["Zn", 0.9168, 0.0592, 0.8534], ["Lu", 0.9851, 0.6089, 0.6728], ["O", 0.9733, 0.5571, 0.7423], ["O", 0.9707, 0.9932, 0.5702], ["O", 0.174, 0.4842, 0.7994], ["O", 0.3705, 0.8635, 0.9892], ["Lu", 0.6714, 0.7514, 0.5262], ["O", 0.344, 0.6942, 0.8204], ["Lu", 0.8408, 0.9045, 0.7025], ["Lu", 0.5164, 0.3894, 0.6078], ["O", 0.02, 0.9447, 0.475], ["Lu", 0.2306, 0.039, 0.8889], ["O", 0.1268, 0.132, 0.4417], ["O", 0.8559, 0.4786, 0.641], ["O", 0.3008, 0.226, 0.8807], ["O", 0.7263, 0.7111, 0.5882], ["O", 0.6904, 0.1442, 0.5874], ["O", 0.2313, 0.7312, 0.4723], ["O", 0.4894, 0.2909, 0.9519], ["Zn", 0.4317, 0.9171, 0.5053], ["Lu", 0.3443, 0.1689, 0.6877], ["Zn", 0.9883, 0.5514, 0.8046], ["O", 0.2328, 0.2472, 0.7667], ["O", 0.6141, 0.4066, 0.8735], ["O", 0.9215, 0.1689, 0.6366], ["O", 0.7163, 0.2321, 0.7901], ["O", 0.9571, 0.2981, 0.7338], ["Zn", 0.7762, 0.2698, 0.7251], ["O", 0.419, 0.7669, 0.6483], ["Lu", 0.3089, 0.3479, 0.8221], ["O", 0.962, 0.7575, 0.5337], ["O", 0.4263, 0.026, 0.5537], ["Zn", 0.9607, 0.357, 0.8784], ["Zn", 0.9097, 0.6501, 0.4865], ["O", 0.5318, 0.0339, 0.4703], ["Lu", 0.6291, 0.0959, 0.6566], ["O", 0.7884, 0.997, 0.9526], ["O", 0.3086, 0.4626, 0.9618], ["O", 0.0373, 0.2217, 0.959], ["Zn", 0.2008, 0.5823, 0.5872], ["Zn", 0.3792, 0.3887, 0.5054], ["Lu", 0.1045, 0.3789, 0.5195], ["O", 0.4464, 0.6834, 0.7316], ["O", 0.4221, 0.9483, 0.8955], ["O", 0.768, 0.5771, 0.5132], ["O", 0.2519, 0.3129, 0.4714], ["O", 0.8686, 0.2124, 0.8881], ["O", 0.8807, 0.3689, 0.4422], ["Lu", 0.1285, 0.4055, 0.7372], ["Zn", 0.5121, 0.3447, 0.7324], ["O", 0.4803, 0.6968, 0.9502], ["Zn", 0.3489, 0.1882, 0.5686], ["O", 0.0103, 0.8087, 0.6653], ["O", 0.7607, 0.097, 0.7096], ["O", 0.3681, 0.3859, 0.6997], ["O", 0.6537, 0.2986, 0.6511], ["Lu", 0.1548, 0.0685, 0.7734], ["O", 0.7967, 0.7878, 0.4664], ["O", 0.6188, 0.1221, 0.987], ["O", 0.2504, 0.5094, 0.531], ["O", 0.3337, 0.5005, 0.6143], ["O", 0.3867, 0.2449, 0.6256], ["O", 0.8757, 0.4203, 0.824], ["O", 0.2228, 0.7806, 0.5628], ["O", 0.0409, 0.007, 0.8967], ["O", 0.8283, 0.913, 0.8705], ["O", 0.1327, 0.6216, 0.9864], ["O", 0.4802, 0.2902, 0.5424], ["Lu", 0.6451, 0.942, 0.9003], ["O", 0.2652, 0.9964, 0.7176], ["O", 0.156, 0.2293, 0.6655], ["O", 0.35, 0.4812, 0.8755], ["Zn", 0.1135, 0.8106, 0.5065], ["O", 0.2371, 0.0282, 0.9555], ["O", 0.8685, 0.3796, 0.9846], ["O", 0.4446, 0.014, 0.6537], ["O", 0.0037, 0.1312, 0.8098], ["Lu", 0.6039, 0.1295, 0.5268], ["Zn", 0.2346, 0.3749, 0.915], ["Zn", 0.4586, 0.1782, 0.9043], ["O", 0.7036, 0.257, 0.4816], ["O", 0.6043, 0.1181, 0.8802], ["Lu", 0.0044, 0.8152, 0.8969], ["Lu", 0.671, 0.4273, 0.8095], ["Zn", 0.6691, 0.4255, 0.5111], ["Zn", 0.9912, 0.1704, 0.6926], ["Zn", 0.8867, 0.9283, 0.5135], ["O", 0.673, 0.5158, 0.9601], ["O", 0.0377, 0.6229, 0.6047], ["O", 0.4758, 0.761, 0.5285], ["O", 0.7932, 0.693, 0.6919], ["Lu", 0.7852, 0.7788, 0.8239], ["O", 0.5203, 0.1638, 0.7217], ["Lu", 0.3587, 0.9027, 0.6035], ["O", 0.9483, 0.3822, 0.5594], ["O", 0.6879, 0.4243, 0.7323], ["Zn", 0.6124, 0.7719, 0.7556]]}, "definitions": "The barrier for holes is the channel's valence edge less the insulator's, and that for electrons is the insulator's conduction edge less the channel's. By our own rule, the glass's valence edge passes over one filled level for every 20 anions, which in oxides usually puts it 0.2 to 0.7 eV under the highest, and with nitrogen can put it further. Its conduction edge passes over up to as many empty levels that are spread over fewer than ten atoms.", "run_times": ["r²SCAN and HSE06 on the channel's crystal in our DFT code (8 atoms): 26 s on 16 vCPUs (Intel Xeon).", "melt, quench and vibrations of the glass with PET-MAD, 6 runs (117 atoms): 1,003 to 3,613 s each on 4 vCPUs (AMD EPYC, Intel Xeon).", "r²SCAN relaxation of the glass in our DFT code, 6 runs (117 atoms): 285 to 1,067 s each on 16 vCPUs (AMD EPYC, Intel Xeon).", "levels of the glass in our DFT code, once with HSE06 and twice with dielectric-dependent PBE0, 6 runs (117 atoms): 685 to 1,386 s each on 16 vCPUs (AMD EPYC, Intel Xeon).", "melt and quench of the insulator on the channel with PET-MAD, 10 runs (230 atoms): 539 to 2,230 s each on 16 vCPUs (AMD EPYC, Intel Xeon).", "r²SCAN relaxation of the stack in our DFT code, 10 runs (230 atoms): 140 to 418 s each on 16 vCPUs (AMD EPYC, Intel Xeon)."]}